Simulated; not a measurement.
{"property": "energy of a planar fault", "host": "Pt", "host_structure": "fcc", "fault": "intrinsic stacking fault on (1 1 1)", "condition": "−2% of biaxial strain", "series": ["The intrinsic stacking fault on (1 1 1) in fcc Pt, by biaxial strain"], "definition": "The energy is the excess over the perfect crystal, for each unit of the fault's area. The strain lies in the fault's plane, and the crystal is free along the normal.", "method": "r²SCAN, with plane waves and PAW, in a periodic cell of 11 atoms with no vacuum, and one fault in its 26 Å. The stacking defines the structure, so none was searched for. The atoms and the cell relaxed along the normal, keeping the threefold symmetry. The plane waves faded out smoothly about a cutoff of 570 eV, with Gaussian smearing of 0.2 eV, and energies are taken to zero width. It was relaxed on 22×22×3 k-points, and its energy is on 41×41×5. The DFT code's search for lower electronic states ran on each final structure, and included magnetic ones. PBEsol, RPBE and LDA repeated it as single points on r²SCAN's structures, at 330, 330 and 330 eV. The structures were scaled by 0.994 for PBEsol, 1.013 for RPBE and 0.988 for LDA, which brings the pure host to that functional's own volume. There is no spin–orbit coupling, and no vibration or temperature. Neighbours are listed out to 3.40 Å, or to 1.22 times the nearest one's distance if that is more.", "known_errors": "Against measured intrinsic faults in eight fcc metals, three of them from compilations, the median error was 7% (11 mJ/m²) in r²SCAN, 9% in PBEsol and 21% in RPBE. Other stackings weren't checked, nor any hcp metal but Co. Cells half as long again moved 14 faults' energies by 1.2 mJ/m² (0.5%) on average, and at most by 9 (2.5%). A metal's expansion is an estimate, corrected by the finer mesh's stress and a guessed stiffness, and can differ by 0.05 Å from its relaxed structure's. The effect of strain or of carriers hasn't been checked against measurements.", "fault_energy_mJ_per_m2": {"r2SCAN": 242, "PBEsol": 239, "RPBE": 207, "LDA": 248}, "agreement": "The methods agree on the sign. They span 41, or 18% of their mean size.", "at_the_fault_r2SCAN": {"energy_for_each_cell_of_the_plane_meV": 97.5, "area_of_that_cell_ang2": 6.46, "on_the_coarser_mesh_mJ_per_m2": 245, "expansion_along_the_normal_ang": 0.08, "layers_by_cubic_or_hexagonal_stacking": "ccccchhcccc", "nearest_inequivalent_atoms": [{"element": "Pt", "height_ang": -3.55, "stacking": "cubic", "neighbours_ang": "6 Pt at 2.731, 3 Pt at 2.815, 3 Pt at 2.836", "bader_charge_e": 0.0}, {"element": "Pt", "height_ang": -1.19, "stacking": "hexagonal", "neighbours_ang": "6 Pt at 2.731, 3 Pt at 2.836, 3 Pt at 2.856", "bader_charge_e": -0.01}]}, "perfect_crystal_r2SCAN": {"space_group": "Fm-3m (225)", "unstrained_cell_to_which_the_indices_refer": {"a_ang": 3.942, "b_ang": 3.942, "c_ang": 3.942, "alpha": 90.0, "beta": 90.0, "gamma": 90.0}, "bulk_modulus_at_fixed_shape_and_sites_GPa": 271, "stress_xx_yy_zz_GPa_tension_positive": [-7.2, -7.2, 0.0], "atoms": [{"element": "Pt", "neighbours_ang": "6 Pt at 2.731, 6 Pt at 2.818", "bader_charge_e": 0.0}]}, "structure_r2SCAN": {"space_group": "P-3m1 (164)", "cell_ang": [[2.731, 0.0, 0.0], [1.366, 2.365, 0.0], [0.0, 0.0, 25.765]], "atoms_ang": ["Pt 0.000 0.000 -0.036", "Pt 2.731 1.577 2.299", "Pt 1.366 0.788 4.634", "Pt 0.000 0.000 6.967", "Pt 2.731 1.577 9.299", "Pt 1.366 0.788 11.655", "Pt 2.731 1.577 14.037", "Pt 1.366 0.788 16.393", "Pt 0.000 0.000 18.725", "Pt 2.731 1.577 21.058", "Pt 1.366 0.788 23.393"]}, "run_times": ["r²SCAN relaxation of the perfect crystal, in the DFT code (1 atoms): 16 s on 8 vCPUs (AMD EPYC).", "r²SCAN relaxation of a fault, with single points of it and of the perfect crystal, in the DFT code (11 atoms): 510 s on 16 vCPUs (AMD EPYC).", "PBEsol search for the perfect crystal's volume, in the DFT code (1 atoms): 5 s on 8 vCPUs (AMD EPYC).", "PBEsol single points on r²SCAN's structures, in the DFT code (11 atoms): 131 s on 16 vCPUs (AMD EPYC).", "RPBE search for the perfect crystal's volume, in the DFT code (1 atoms): 5 s on 8 vCPUs (AMD EPYC).", "RPBE single points on r²SCAN's structures, in the DFT code (11 atoms): 416 s on 16 vCPUs (Intel Xeon).", "LDA search for the perfect crystal's volume, in the DFT code (1 atoms): 4 s on 8 vCPUs (AMD EPYC).", "LDA single points on r²SCAN's structures, in the DFT code (11 atoms): 375 s on 16 vCPUs (Intel Xeon)."]}